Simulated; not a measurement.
{"formula": "KCuP3O9", "space_group": "P1", "property": "relaxed structure and formation energy", "method": {"name": "r²SCAN+U (U = 3 eV on Cu)", "program": "dft", "known_error": "On oxides, oxysalts and halides of mono- and divalent Cu in our tests, each left out of the fit of its elements' energies, it missed measured formation enthalpies by 0.02 eV per atom on average. Its competing phases and elements may have used any of our builds. Put on one zero, their energies agreed within 0.13 meV per atom in nine of ten, but about one magnetic run in fifty ended in another state."}, "notes": ["A learned potential took the relaxation's first steps, and DFT finished it. No distortion of lower symmetry was looked for, except any that an order of spins or orbitals brings, so the crystal may be unstable against one.", "The hull is built from a list of measured and predicted phases of these elements, in the same method. Most of those were relaxed by a learned potential and then loosely by DFT, which in a few left the potential's cell as it was.", "The energies of the metals with a U, and of O₂, F₂ and Cl₂, each have a shift that is fitted to measured formation enthalpies.", "A label such as P1 counts that element's sites, in the structure's order.", "The formation energy is relative to bcc K, Cu's fitted energy, black P (measured enthalpies usually start from red P or else from white P, which lies higher) and O₂'s fitted energy.", "Our list of phases has no other structure of this formula, so none was compared.", "In our tests on ten oxides and oxychlorides of divalent Cu, the gap in r²SCAN with a U missed measured ones by 0.4 eV on average, and was from 1.0 too narrow to 0.4 too wide.", "r²SCAN+U can choose the wrong magnetic order, or give one to a crystal that really has none.", "With a U, an order of the d orbitals can distort a crystal far more than it really does."], "caution": "Some of these results are doubtful; see the notes after them.", "values": {"formation_energy_eV_per_atom": -2.253, "energy_above_hull_meV_per_atom": 0, "band_gap_eV": 2.46, "gap_is_direct": true, "least_direct_gap_eV": 2.46, "density_g_per_cm3": 2.73, "volume_Å3_per_atom": 14.76, "magnetic_order": "ferromagnetic", "kind_of_order_is_decided_in_this_method": false, "net_moment_μB_per_formula_unit": 1.0, "dimensions_of_bonding": 3, "is_polar": true, "nearest_neighbours_Å": {"P–O": 1.48, "Cu–O": 1.95, "K–O": 2.71}, "neighbours": {"K": "9 O at 2.71 to 3.13 Å", "Cu": "6 O (2 at 1.95, 2 at 2.14 and 2 at 2.15 Å) [CuO₆ octahedron, uneven bonds, angles 88 to 94°]", "P1, P2 and P3": "4 O at 1.48 to 1.64 Å", "O1, O3, O4, O5, O6 and O8": "1 P at 1.48 to 1.49 Å, 1 Cu at 1.95 to 2.15 Å (P–O–Cu 128 to 131°) and 1 K at 2.71 to 2.94 Å", "O2, O7 and O9": "2 P at 1.59 to 1.64 Å (128 to 131° apart) and 1 K at 3.09 to 3.13 Å"}, "shortest_distances_of_other_pairs_Å": {"K–Cu": 3.43}, "lowest_mixture_of_other_formulas": [{"formula": "K2CuP4O12", "space_group": "Cc", "share_of_atoms": 0.679, "formation_energy_eV_per_atom": -2.333, "structure_is_from": "the Materials Project"}, {"formula": "CuP2O6", "space_group": "C2/c", "share_of_atoms": 0.321, "formation_energy_eV_per_atom": -2.081, "structure_is_from": "the Materials Project"}], "energy_above_that_mixture_meV_per_atom": -1}, "structure": {"cell": {"a": 6.095, "b": 6.397, "c": 6.407, "alpha": 107.96, "beta": 106.86, "gamma": 106.9}, "sites": [["K", "1a", 0, 0, 0], ["Cu", "1a", 0.493, 0.498, 0.4863], ["P", "1a", 0.0173, 0.6049, 0.4576], ["P", "1a", 0.47, 0.0236, 0.5938], ["P", "1a", 0.5946, 0.4665, 0.007], ["O", "1a", 0.1394, 0.4369, 0.3976], ["O", "1a", 0.2223, 0.8754, 0.6246], ["O", "1a", 0.3879, 0.1254, 0.4218], ["O", "1a", 0.4157, 0.3912, 0.1128], ["O", "1a", 0.5553, 0.6009, 0.8581], ["O", "1a", 0.6099, 0.8706, 0.5541], ["O", "1a", 0.6326, 0.2314, 0.864], ["O", "1a", 0.845, 0.5504, 0.5771], ["O", "1a", 0.8766, 0.627, 0.217]], "relaxed_in": "r²SCAN+U (U = 3 eV on Cu)", "before_relaxation": {"source": "a calculated one from the Open Quantum Materials Database", "space_group": "R3", "cell": {"a": 9.943, "c": 6.847}, "sites": [["K", "3a", 0, 0, 0], ["Cu", "3a", 0, 0, 0.4925], ["P", "9b", 0.1103, 0.7655, 0.3625], ["O", "9b", 0.0589, 0.7089, 0.5837], ["O", "9b", 0.0813, 0.8944, 0.3079], ["O", "9b", 0.1871, 0.0621, 0.6725]]}}, "notes_on_the_results": {"notes": ["The lowest orders that were compared lie within 1 meV per magnetic atom of each other, so in this method the crystal would order only below about 10 K, if at all, unless other pairs of spins couple more strongly.", "The crystal's relaxation began in space group R3 with 14 atoms in the primitive cell, and didn't keep that symmetry.", "Through its 6 O, Cu shares corners with 6 P. Through its 4 O, each P shares corners with 2 Cu and 2 P (P–O–P 128 to 131°). That count leaves out K.", "The magnetic order is undecided, since the lowest states are too close to rank with confidence.", "Occupations of the d shells' natural orbitals, out of 1 for each spin, with U = 3 eV on Cu: Cu, majority 1.00 × 3, 0.99 × 2 and minority 1.00 × 3, 0.99, 0.21.", "The electrons with a U may settle in several states, and this is the lowest that a search found in this cell. The orbitals with a U have less symmetry than the starting structure, and the atoms were free to follow.", "The band gap is direct, at the zone-boundary point k = (0, 0.5, −0.5). Both edges of the gap belong to the minority spin. Here k is in the reciprocal axes of the conventional cell."]}, "run_times": {"relaxation_and_ground_state": ["The learned potential PET-MAD, first guess at the structure, which DFT may not use (14 atoms): 18 s on 4 vCPUs (AMD EPYC).", "r²SCAN+U single point (14 atoms, 54 k-points, spin-polarised): 37 s on 4 vCPUs (Intel Xeon).", "r²SCAN+U search for the lowest filling of the orbitals, 3 runs (14 atoms, spin-polarised, light settings): from 29 s (18 k-points) to 2.6 min (3×3×3 k-mesh) on 4 vCPUs (Intel Xeon), summing to 4.3 min.", "r²SCAN+U single point, 17 runs (14 atoms): from 14 s (36 k-points, light settings) to 57 s (54 k-points, spin-polarised) on 4 vCPUs (Intel Xeon), summing to 11 min.", "r²SCAN+U single point, 10 runs (spin-polarised): from 8 s (28 atoms, 18 k-points, light settings) to 97 s (28 atoms, 105 k-points) on 16 vCPUs, summing to 5.2 min.", "r²SCAN+U relaxation, 2 runs (14 atoms, spin-polarised, 7 steps): 23 s (48 k-points) and 29 s (54 k-points) on 16 vCPUs (Intel Xeon).", "r²SCAN+U single point with band energies, 3 runs (14 atoms, 210 k-points, spin-polarised): from 36 s (bands at 24 k-points) to 92 s (bands at 197 k-points) on 16 vCPUs (Intel Xeon), summing to 3.1 min.", "Together these used 3.5 vCPU-hours."]}}